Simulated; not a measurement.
{"material": "amorphous Zn₇₅Sn₂₅ oxide", "nominal_atomic_percent": {"O": 55.56, "Sn": 11.11, "Zn": 33.33}, "how_its_cells_were_made": "The learned potential PET-MAD-S 1.6 cooled 6 melts of about 99 atoms (starting temperature 3200 to 3600 K) at 74 to 240 K/ps, with its pressure corrected to DFT's, to 45% of their starting temperature, and then to 300 K in a few ps. VASP, in r²SCAN+rVV10 without spin, then relaxed each glass's atoms and volume at 0 K. Springs kept the hot anions from pairing. So fast a quench leaves more disorder than a real glass has, and the composition may really crystallise or unmix.", "cell": "Number 1 of 6. One cell's values scatter about the glass's.", "atoms_in_the_cell": {"O": 55, "Sn": 11, "Zn": 33}, "structure": {"method": "A learned potential's quench, last relaxed in r²SCAN+rVV10 by our DFT code.", "cubic_cell_side_angstrom": 10.79, "positions_angstrom": {"O": [[4.57, 1.64, 5.17], [8.98, 1.84, 10.43], [0.46, 7.11, 2.63], [2.68, 5.54, 7.89], [2.54, 2.83, 7.89], [2.89, 7.68, 5.86], [8.11, 9.3, 6.79], [10.58, 7.89, 5.44], [8.46, 4.45, 9.41], [6.68, 3.55, 5.16], [7.88, 9.54, 3.97], [7.26, 9.52, 1.33], [10.15, 10.48, 1.7], [3.82, 4.73, 5.68], [7.75, 1.96, 8.09], [2.19, 1.05, 2.86], [0.48, 5.85, 10.47], [5.55, 0.4, 10.21], [5.32, 3.23, 7.82], [5.25, 9.45, 4.18], [6.44, 2.97, 0.21], [5.12, 5.67, 9.31], [6.34, 5.96, 0.78], [9.17, 4.43, 1.69], [2.89, 10.48, 5.74], [3.35, 6.29, 2.87], [6.16, 6.31, 6.68], [3.12, 0.3, 8.67], [4.78, 3.74, 2.63], [1.72, 2.43, 5.44], [0.63, 3.15, 9.98], [8.96, 5.53, 4.82], [5.65, 0.09, 7.14], [9.1, 7.37, 0.04], [7.49, 1.64, 2.45], [2.37, 9.31, 3.35], [7.67, 0.98, 5.61], [9.17, 6.92, 7.78], [3.71, 8.45, 9.17], [6.41, 8.55, 9.18], [9.25, 9.91, 9.27], [4.68, 0.6, 2.18], [4.89, 8.27, 1.41], [1.27, 0.4, 10.66], [1.73, 8.75, 0.65], [10.34, 1.4, 7.7], [5.81, 6.59, 3.89], [0.92, 5.34, 5.17], [1.16, 8.82, 7.8], [9.94, 2.48, 4.26], [0.1, 10.51, 5.16], [0.91, 4.06, 2.6], [0.02, 4.39, 7.61], [8.16, 7.19, 2.76], [3.37, 2.78, 0.15]], "Sn": [[9.63, 2.96, 8.75], [1.84, 4.17, 6.43], [3.79, 0.07, 3.97], [6.3, 2.05, 6.59], [2.24, 1.89, 9.64], [4.89, 2.35, 1.28], [6.55, 8.3, 2.94], [1.47, 9.07, 5.55], [4.77, 5.09, 7.48], [1.29, 10.34, 1.89], [4.92, 10.0, 8.72]], "Zn": [[7.06, 1.53, 9.82], [5.09, 5.61, 2.21], [5.3, 7.3, 10.38], [7.07, 5.54, 5.06], [5.44, 10.08, 0.98], [8.26, 2.84, 1.21], [9.89, 4.34, 3.61], [9.74, 7.14, 3.78], [8.22, 6.06, 1.26], [10.03, 8.63, 8.0], [6.64, 10.07, 5.5], [0.21, 4.28, 0.86], [9.31, 9.41, 5.22], [10.69, 1.54, 5.81], [0.12, 7.45, 0.81], [4.05, 6.77, 4.71], [2.69, 7.5, 7.77], [3.06, 1.36, 6.67], [8.0, 2.28, 4.18], [6.59, 4.66, 10.04], [10.06, 0.27, 10.58], [4.77, 3.47, 4.48], [7.3, 7.63, 7.58], [1.11, 2.45, 3.56], [7.99, 8.89, 10.42], [1.4, 4.88, 9.16], [9.52, 6.06, 9.46], [1.96, 9.55, 9.53], [1.59, 5.71, 3.36], [10.14, 5.97, 6.33], [8.37, 10.73, 2.48], [3.0, 7.92, 1.97], [8.66, 0.23, 7.61]]}}, "density": {"method": "The volume that VASP's r²SCAN+rVV10 gave after the learned potential's quench.", "known_error": "It was 4% from the measured density (root mean square) in 45 oxide glasses and dense films.", "g_per_cm3": 5.74}, "thermal_conductivity": {"method": "Calculated by the harmonic theory of Allen and Feldman, in r²SCAN+rVV10 without spin, by our plane-wave PAW DFT code. That relaxed the cell's atoms again at its volume, to 0.003 eV/Å, and found its force constants by perturbation theory, at 500 eV and Γ. They were interpolated to 4×4×4 wavevectors, with the long-ranged forces of the Born charges. A mode's diffusivity sums its couplings to the others by the heat flux, and we gave that sum's delta function a Gaussian's standard deviation of 0.96 meV, which is four spacings of the lower half of the modes. The modes have Bose–Einstein statistics, and the structure is frozen at every temperature. Anharmonicity, the long free paths of sound waves, any electrons' heat and a film's interfaces are left out.", "known_error": "It usually reads low, and it failed its check on films. For about 55 bulk oxide glasses at room temperature, it gave a median 0.8 of the measured value, and 0.65 to 1.1 for eight in ten. About a quarter of those were measured as diffusivities, which we multiplied by our own heat capacities. For 19 oxide and nitride films the median was 0.8 too, but that range was 0.5 to 1.6, and it predicted the changes between one laboratory's films no better than assuming none. In–Zn and In–Ga–Zn oxides read 0.45 to 0.75, and no oxide of Hf or Zr could be checked. Other temperatures are nearly unchecked, and the cold values can be much lower still, as Si₃N₄'s was at 100 K.", "at_300_k_w_per_m_k": 0.753, "along_x_y_and_z_at_300_k_w_per_m_k": [0.761, 0.75, 0.748], "by_temperature_w_per_m_k": {"100 K": 0.453, "150 K": 0.578, "200 K": 0.66, "250 K": 0.715, "300 K": 0.753, "400 K": 0.798, "500 K": 0.822, "600 K": 0.836}}, "dielectric_response": {"method": "Perturbation theory in r²SCAN+rVV10 by our DFT code, on a shifted 2×2×2 mesh, with the ions' part from the harmonic modes at Γ. One soft mode can dominate that part in a cell.", "known_error": "These weren't themselves checked against measurements. In 356 oxide cells both constants were a median 2% above those of a method in VASP, whose static constant erred by about 25% against measured oxides. That one was 1.6 to 1.8 times too high for five of nine films with much La or Zr, and only 0.4 to 0.6 of the four highest measured constants, those of Nb₂O₅, SrTa₂O₆, LaLuO₃ and a bismuth borate.", "electronic_dielectric_constant": 4.31, "static_dielectric_constant": 12.7, "mean_born_charges_e": {"O": -2.04, "Sn": 3.9, "Zn": 2.1}}, "notes_on_the_results": {"remarks": ["3 of the 6 melts showed Bragg peaks at first, and ended amorphous only when cooled again, faster."]}, "run_times": ["r²SCAN+rVV10 relaxation, perturbation theory with a field and Allen–Feldman sums in our DFT code (99 atoms): 573 s on 16 vCPUs (AMD EPYC)."]}